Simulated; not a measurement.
{"formula": "InN", "space_group": "P6_3mc", "property": "the optical frequencies, with the atoms that move in each", "method": {"name": "lattice dynamics at Γ, starting from the crystal as relaxed in r²SCANh", "program": "our DFT code", "run_in": "r²SCANh", "as_run": ["Our DFT code calculated the vibrations at Γ by perturbation theory in r²SCANh, for the relaxed crystal."], "in_general": "The harmonic frequencies at the zone centre of the primitive cell are calculated in the ground state's own method and magnetic order, for a metal or an insulator. They leave out the longitudinal shift, anharmonicity and the rest of the zone, so they can't show that a crystal is stable. Against 15 or more crystals' measurements, r²SCAN's and HSE06's highest frequency was typically 2 or 3% off, more if soft. Our DFT code gives the force constants, or VASP the forces on displaced atoms, from which our own scripts take them. The scripts impose the crystal's symmetry and the acoustic sum rule, and find the modes."}, "notes": ["Our DFT code calculated the vibrations at Γ by perturbation theory in r²SCANh, for the relaxed crystal."], "structure": {"cell": {"a": 3.537, "c": 5.7}, "sites": [["In", "2b", "1/3", "2/3", 0], ["N", "2b", "1/3", "2/3", 0.3796]], "relaxed_in": "r²SCANh", "starting_structure": "a measured one from the Crystallography Open Database"}, "values": {"lowest_optical_vibration_at_Γ_in_cm⁻¹": 89, "highest_vibration_at_Γ_without_the_longitudinal_shift_in_cm⁻¹": 589}, "notes_on_the_results": {"notes": ["Optical vibrations at Γ in cm⁻¹, each with the element that has the largest share of its kinetic energy: 89 (×2, 92% In), 229 (100% In), 449 (89% N), 478 (×2, 89% N), 494 (×2, 92% N), 589 (100% N). In a polar crystal these are the transverse frequencies.", "Each element's frequency in cm⁻¹, if one of its atoms moved in every primitive cell, all in step, with the other atoms held, as a root mean square over sites and directions: In 173 and N 480. That leaves out the forces between an atom and its own copies, the nearest 3.5 Å away, so an atom that moved alone could be far faster. The root mean square of all the frequencies at Γ, with the three acoustic ones as zero, is 361 cm⁻¹."]}, "run_times": {"this_calculation": ["Our DFT code, r²SCANh DFPT Γ-point phonons with their ground state (4 atoms, 847 k-points): 2.0 min on 32 vCPUs (AMD EPYC)."]}}